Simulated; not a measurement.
{"formula": "RbCrSnTe3", "space_group": "P2_1/m", "property": "electric field gradients and quadrupole couplings", "method": {"name": "r²SCAN+rVV10", "program": "dft", "known_error": "In our tests on 74 crystals, none a known magnet or with a U, 83 quadrupole couplings lay typically 10% from the measured ones, but small ones can be far off, and in four salts with nearly degenerate d orbitals Fe's Mössbauer splittings were mostly 1.6 to 3 times too large."}, "notes": ["The gradients are for atoms at rest. Vzz is the tensor's principal value of largest size. A coupling is the size of eQVzz/h, for the isotope's tabulated quadrupole moment Q (Stone, IAEA, INDC(NDS)-0833, 2021). A site's number counts its element's sites in the structure's order.", "Spin–orbit coupling is left out, which can move the gradients at and beside Sn and Te. In our tests it moved some heavy elements' by next to nothing, and Bi's in Bi₂Se₃ by over half.", "The gradients are those of the magnetic state, whose order, uneven filling of the orbitals or slight distortion can give a site a gradient or an asymmetry that the structure's symmetry forbids. Where it makes a site's atoms differ, the largest is given. An NQR line leaves out the hyperfine field of that order, which would split it.", "The remaining notes are on the crystal's structure and ground state.", "r²SCAN+rVV10 can choose the wrong magnetic order, or give one to a crystal that really has none."], "caution": "The crystal's structure or ground state is in some doubt; see the notes after the results.", "values": {"sites": {"Rb": {"Vzz_1e21_V_per_m2": -3.32, "asymmetry": 0.04, "Vzz_axis": "at 41° to its shortest bond (to Te)", "isotope": "87Rb", "quadrupole_coupling_size_MHz": 10.7, "highest_NQR_line_MHz": 5.37}, "Cr": {"Vzz_1e21_V_per_m2": 0.57, "asymmetry": 0.64, "isotope": "53Cr", "quadrupole_coupling_size_MHz": 2.05, "highest_NQR_line_MHz": 1.09}, "Sn": {"Vzz_1e21_V_per_m2": -9.02, "asymmetry": 0.08}, "Te1": {"Vzz_1e21_V_per_m2": 22.3, "asymmetry": 0.11}, "Te2": {"Vzz_1e21_V_per_m2": -7.34, "asymmetry": 0.31}, "Te3": {"Vzz_1e21_V_per_m2": -14.5, "asymmetry": 0.56}}}, "structure": {"cell": {"a": 9.271, "b": 4.195, "c": 11, "beta": 109.82}, "sites": [["Rb", "2e", 0.2078, 0.25, 0.2483], ["Cr", "2e", 0.6314, 0.25, 0.1539], ["Sn", "2e", 0.1306, 0.25, 0.5508], ["Te", "2e", 0.1514, 0.25, 0.813], ["Te", "2e", 0.5764, 0.25, 0.8956], ["Te", "2e", 0.6404, 0.25, 0.4168]], "relaxed_in": "r²SCAN+rVV10", "starting_structure": "a calculated one from the Alexandria database"}, "ground_state": {"method": "r²SCAN+rVV10", "program": "dft", "energy_above_hull_meV_per_atom": 22, "magnetic_order": "ferromagnetic", "kind_of_order_is_decided_in_this_method": false}, "notes_on_the_results": {"notes": ["The remaining notes are on the crystal's structure and ground state.", "The magnetic order is undecided, since the lowest states are too close to rank with confidence.", "The gap depends on the order: in r²SCAN+rVV10 and on the same k-points, another state, with opposed spins and no net moment, has a gap that is 0.11 eV wider.", "Calculated moments can open a gap as narrow as this crystal's in one that is really a metal, as r²SCAN's do in TaSe₂, though a real gap may also be wider."]}, "run_times": {"this_property": ["r²SCAN+rVV10 single point with electric field gradients (12 atoms, 120 k-points, spin-polarised): 40 s on 16 vCPUs (Intel Xeon)."]}}